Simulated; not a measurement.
{"formula": "Sm2Mo3O12", "space_group": "C2/c", "property": "refractive index and optical absorption", "method": {"name": "r²SCAN by independent particles, moved to HSE06's gap, without excitons, local fields, phonons or spin–orbit coupling", "program": "our DFT code", "known_error": "We have no test with 4f electrons held in the core, and in our tests on 54 other crystals with direct gaps over 1.2 eV, it missed the refractive index measured below the gap by 3% on average."}, "notes": ["The 4f electrons of Sm are held in the core, so every transition from or to them is missing, and the real crystal can absorb light below these onsets.", "The onsets share the error of HSE06's gap. In our tests on 35 oxides of early transition metals to which it gave over 4 eV, HSE06's gap was always wider than the measured one, mostly an edge of absorption, by 1.0 eV on average.", "The remaining notes are on the crystal's structure and ground state.", "Sm is calculated as trivalent, with its 4f electrons held in the core, so their moment and levels are left out. Its PAW file is pslibrary's, regenerated with an added f projector that was set by agreement with VASP.", "Sm's empty 4f level may really lie below the conduction band, and narrow the gap.", "The gap in r²SCAN is usually too narrow, unless a real 4f level lies inside it."], "caution": "The crystal's structure or ground state is in some doubt; see the notes after the results.", "structure": {"cell": {"a": 7.562, "b": 11.47, "c": 11.587, "beta": 108.93}, "sites": [["Sm", "8f", 0.1665, 0.1233, 0.0911], ["Mo", "4e", 0, 0.8709, 0.25], ["Mo", "8f", 0.1498, 0.3874, 0.5631], ["O", "8f", 0.0434, 0.4622, 0.9102], ["O", "8f", 0.0536, 0.2835, 0.4507], ["O", "8f", 0.1257, 0.2078, 0.8872], ["O", "8f", 0.1425, 0.0439, 0.4565], ["O", "8f", 0.167, 0.0408, 0.7193], ["O", "8f", 0.2415, 0.3123, 0.7026]], "relaxed_in": "r²SCAN", "starting_structure": "a calculated one from the Materials Project"}, "values": {"refractive_index_at_long_wavelengths": 2.09, "electronic_permittivity": 4.37, "refractive_index_at_589_nm": 2.15, "refractive_index_at_589_nm_by_polarisation": {"along b": 2.1, "at 22° from c": 2.16, "at 41° from a": 2.19}, "birefringence_at_long_wavelengths": 0.085, "birefringence_at_589_nm": 0.095, "abbe_number": 27, "onset_of_direct_absorption_at_1_per_μm_eV": 4.9, "onset_above_band_gap_eV": 0.12, "onset_of_direct_absorption_at_10_per_μm_eV": 5.04, "direct_absorption_at_589_nm_per_μm": 0, "efficiency_of_an_ideal_solar_cell_0.5_μm_thick_by_direct_absorption_percent": 0.0}, "ground_state": {"method": "r²SCAN", "program": "our DFT code", "energy_above_hull_meV_per_atom": 0, "magnetic_order_without_4f_moments": "none"}, "notes_on_the_results": {"notes": ["Every transition is moved up by 1.06 eV, which makes the least direct gap 4.81 eV, as in HSE06. The band gap in HSE06 is 4.77 eV, and without phonons nothing is absorbed between the two.", "The transition across r²SCAN's least direct gap, at Γ, is forbidden or nearly so: its Kane energy 2|p|²/m is under 0.01 eV. The first transition at that point whose mean Kane energy is 1 eV or more lies 0.83 eV higher.", "The polarisations' onsets lie close together: their spread, from where one reaches 1 per μm to where all do, is 0.05 eV.", "Up to 12 eV, the mean ε₂, smoothed by 0.1 eV, has peaks of 6.7 at 5.8 eV and 6.3 at 8.7 eV.", "The remaining notes are on the crystal's structure and ground state.", "Learned potentials relaxed some other structures of this formula and put them higher, and DFT didn't calculate them, so one may still be lower."]}, "run_times": {"this_property": ["Our DFT code, HSE06 single point with band energies (34 atoms, 12 k-points, bands at 6 k-points): 9.2 min on 16 vCPUs (Intel Xeon).", "Our DFT code, r²SCAN single point with independent-particle optics (34 atoms, 45 k-points, 288 bands, k·p interpolation between the k-points): 72 s on 16 vCPUs (AMD EPYC).", "Our DFT code, r²SCAN single point with independent-particle optics (34 atoms, 45 k-points, 1 k-point for the optics, 109 empty bands): 24 s on 16 vCPUs (Intel Xeon).", "Together these used 2.9 vCPU-hours."]}}